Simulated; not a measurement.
{"formula": "Ba3ThSe7", "space_group": "Imm2", "property": "electric field gradients and quadrupole couplings", "method": {"name": "r²SCAN+rVV10", "program": "dft", "known_error": "In our tests on 74 crystals, 83 quadrupole couplings of various elements lay typically 10% from the measured ones, and within 25% four times in five, though small ones can be far off."}, "notes": ["The gradients are for atoms at rest. Vzz is the tensor's principal value of largest size. A coupling is the size of eQVzz/h, for the isotope's tabulated quadrupole moment Q (Stone, IAEA, INDC(NDS)-0833, 2021). A site's number counts its element's sites in the structure's order.", "Spin–orbit coupling is left out, which can move the gradients at and beside Th. In our tests it moved some heavy elements' by next to nothing, and Bi's in Bi₂Se₃ by over half.", "We haven't compared a gradient at Th with measurement, so the known error doesn't cover it.", "The remaining notes are on the crystal's structure and ground state.", "The gap in r²SCAN+rVV10 is typically 20 to 30% too narrow, by our tests."], "values": {"sites": {"Ba1": {"Vzz_1e21_V_per_m2": 1.57, "asymmetry": 0.4, "Vzz_axis": "along c (towards a neighbouring Se)", "isotope": "137Ba", "quadrupole_coupling_size_MHz": 8.98, "highest_NQR_line_MHz": 4.61}, "Ba2": {"Vzz_1e21_V_per_m2": 5.05, "asymmetry": 0.44, "Vzz_axis": "towards a neighbouring Se", "isotope": "137Ba", "quadrupole_coupling_size_MHz": 28.8, "highest_NQR_line_MHz": 14.9}, "Th": {"Vzz_1e21_V_per_m2": -10.7, "asymmetry": 0.73, "isotope": "229Th", "quadrupole_coupling_size_MHz": 807, "highest_NQR_line_MHz": 223}, "Se1": {"Vzz_1e21_V_per_m2": 2.24, "asymmetry": 0.75}, "Se2": {"Vzz_1e21_V_per_m2": 58.3, "asymmetry": 0.14}, "Se3": {"Vzz_1e21_V_per_m2": -1.94, "asymmetry": 0.36}, "Se4": {"Vzz_1e21_V_per_m2": 56.4, "asymmetry": 0.1}}}, "structure": {"cell": {"a": 5.825, "b": 12.484, "c": 9.534}, "sites": [["Ba", "2a", 0, 0, 0], ["Ba", "4d", 0, 0.2605, 0.2917], ["Th", "2b", 0, 0.5, 0.9072], ["Se", "2a", 0, 0, 0.3493], ["Se", "4c", 0.2955, 0, 0.699], ["Se", "4d", 0, 0.2664, 0.9479], ["Se", "4d", 0, 0.4046, 0.6113]], "relaxed_in": "r²SCAN+rVV10", "starting_structure": "a calculated one from the Materials Project"}, "ground_state": {"method": "r²SCAN+rVV10", "program": "dft", "energy_above_hull_meV_per_atom": 0, "magnetic_order": "none"}, "run_times": {"this_property": ["r²SCAN+rVV10 single point with electric field gradients (11 atoms, 135 k-points): 46 s on 4 vCPUs (AMD EPYC)."]}}